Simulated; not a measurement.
{"formula": "Ba5HfN4F2", "space_group": "Amm2", "property": "Raman spectrum", "method": {"name": "harmonic modes at Γ, from force constants, Born charges and Raman tensors by perturbation theory in r²SCAN, with Placzek's formula for a powder's areas at 532 nm and 300 K, off resonance", "program": "The DFT code, with our own scripts for the modes, their symmetries and their areas", "known_error": "In our tests on 40 insulators, half of 110 measured Raman lines were met within 1.4%, and nine in ten within 7%; the line of largest area was the one that is measured strongest in 8 of 10 crystals (whose spectra we took from memory), and no efficiency was set against a measured one."}, "notes": ["Strongest means of largest area. Widths aren't calculated, and a narrow line may stand taller.", "Only a few kinds of bond are examined in naming a mode's motion, so it may also stretch others.", "Polar modes are given at their transverse frequencies, with only the Raman area that is scattered within about 15 cm⁻¹ of those. Their longitudinal and oblique waves scatter at other frequencies, and are left out of the lines, the total and the shares.", "Stability away from Γ wasn't calculated.", "The values leave out spin–orbit coupling.", "The remaining notes are on the crystal's structure and ground state.", "The gap in r²SCAN is typically 20 to 30% too narrow, by our tests."], "caution": "Some of these results are doubtful; see the notes after them.", "structure": {"cell": {"a": 7.793, "b": 10.548, "c": 6.421}, "sites": [["Ba", "2a", 0, 0, 0], ["Ba", "8f", 0.2791, 0.1803, 0.4905], ["Hf", "2b", 0.5, 0, 0.0134], ["N", "4c", 0.2825, 0, 0.2024], ["N", "4e", 0.5, 0.1596, 0.8236], ["F", "4d", 0, 0.2124, 0.7636]], "relaxed_in": "r²SCAN", "starting_structure": "a calculated one from the Alexandria database"}, "values": {"lines_allowed_by_symmetry": 33, "strongest_line_cm-1": 139, "strongest_line_percent_of_area": 28, "strongest_line_efficiency_1e-9_per_cm_per_sr": 1600, "total_efficiency_1e-9_per_cm_per_sr": 5700, "lines": [{"frequency_cm-1": 55, "symmetry": "B1", "area_percent_of_strongest": "<1", "kinetic_energy_and_motion": "Ba 93%"}, {"frequency_cm-1": 61, "symmetry": "A2", "area_percent_of_strongest": 4, "kinetic_energy_and_motion": "Ba 98%"}, {"frequency_cm-1": 74, "symmetry": "A2", "area_percent_of_strongest": "<1", "kinetic_energy_and_motion": "Ba 99%"}, {"frequency_cm-1": 76, "symmetry": "B1", "area_percent_of_strongest": "<1", "kinetic_energy_and_motion": "Ba 86%"}, {"frequency_cm-1": 85, "symmetry": "B2", "area_percent_of_strongest": 4, "kinetic_energy_and_motion": "Ba 78%"}, {"frequency_cm-1": 98, "symmetry": "A1", "area_percent_of_strongest": 22, "kinetic_energy_and_motion": "Ba 97%"}, {"frequency_cm-1": 102, "symmetry": "B1", "area_percent_of_strongest": 1, "kinetic_energy_and_motion": "Ba 99%"}, {"frequency_cm-1": 107, "symmetry": "B2", "area_percent_of_strongest": 3, "kinetic_energy_and_motion": "Ba 91%"}, {"frequency_cm-1": 115, "symmetry": "A1", "area_percent_of_strongest": 11, "kinetic_energy_and_motion": "Ba 85%"}, {"frequency_cm-1": 116, "symmetry": "A2", "area_percent_of_strongest": 1, "kinetic_energy_and_motion": "Ba 93%"}, {"frequency_cm-1": 135, "symmetry": "A1", "area_percent_of_strongest": 22, "kinetic_energy_and_motion": "Ba 49%, Hf 42%"}, {"frequency_cm-1": 137, "symmetry": "B2", "area_percent_of_strongest": 12, "kinetic_energy_and_motion": "Ba 82%"}, {"frequency_cm-1": 138, "symmetry": "B2", "area_percent_of_strongest": 13, "kinetic_energy_and_motion": "Ba 49%, Hf 40%"}, {"frequency_cm-1": 139, "symmetry": "A1", "area_percent_of_strongest": 100, "kinetic_energy_and_motion": "Ba 49%, F 37%"}, {"frequency_cm-1": 144, "symmetry": "B1", "area_percent_of_strongest": 7, "kinetic_energy_and_motion": "Hf 57%, Ba 36%; shifts HfN₄ groups"}, {"frequency_cm-1": 150, "symmetry": "A1", "area_percent_of_strongest": 6, "kinetic_energy_and_motion": "F 55%, Ba 45%"}, {"frequency_cm-1": 163, "symmetry": "B2", "area_percent_of_strongest": 9, "kinetic_energy_and_motion": "F 72%, Ba 23%"}, {"frequency_cm-1": 172, "symmetry": "A1", "area_percent_of_strongest": 15, "kinetic_energy_and_motion": "F 97%"}, {"frequency_cm-1": 198, "symmetry": "A2", "area_percent_of_strongest": 16, "kinetic_energy_and_motion": "F 77%, N 17%"}, {"frequency_cm-1": 199, "symmetry": "B2", "area_percent_of_strongest": 1, "kinetic_energy_and_motion": "F 92%"}, {"frequency_cm-1": 199, "symmetry": "B1", "area_percent_of_strongest": 2, "kinetic_energy_and_motion": "F 85%"}, {"frequency_cm-1": 209, "symmetry": "A2", "area_percent_of_strongest": 11, "kinetic_energy_and_motion": "N 73%, F 22%; turns HfN₄ groups"}, {"frequency_cm-1": 281, "symmetry": "B1", "area_percent_of_strongest": 7, "kinetic_energy_and_motion": "N 89%"}, {"frequency_cm-1": 287, "symmetry": "B2", "area_percent_of_strongest": 14, "kinetic_energy_and_motion": "N 85%; bends HfN₄ groups"}, {"frequency_cm-1": 297, "symmetry": "A2", "area_percent_of_strongest": 22, "kinetic_energy_and_motion": "N 100%; bends HfN₄ groups"}, {"frequency_cm-1": 334, "symmetry": "B2", "area_percent_of_strongest": 3, "kinetic_energy_and_motion": "N 89%; turns HfN₄ groups"}, {"frequency_cm-1": 342, "symmetry": "A1", "area_percent_of_strongest": 13, "kinetic_energy_and_motion": "N 96%; bends HfN₄ groups"}, {"frequency_cm-1": 372, "symmetry": "B1", "area_percent_of_strongest": "<1", "kinetic_energy_and_motion": "N 92%"}, {"frequency_cm-1": 405, "symmetry": "A1", "area_percent_of_strongest": 4, "kinetic_energy_and_motion": "N 93%; bends HfN₄ groups"}, {"frequency_cm-1": 490, "symmetry": "B1", "area_percent_of_strongest": 15, "kinetic_energy_and_motion": "N 90%; stretches Hf–N antisymmetrically"}, {"frequency_cm-1": 500, "symmetry": "B2", "area_percent_of_strongest": 5, "kinetic_energy_and_motion": "N 94%; stretches Hf–N antisymmetrically"}, {"frequency_cm-1": 503, "symmetry": "A1", "area_percent_of_strongest": 6, "kinetic_energy_and_motion": "N 95%; stretches Hf–N antisymmetrically"}, {"frequency_cm-1": 654, "symmetry": "A1", "area_percent_of_strongest": 13, "kinetic_energy_and_motion": "N 100%; stretches Hf–N symmetrically"}], "optical_modes_by_where_symmetry_allows_them": {"Raman": "6A2", "Raman and infrared": "10A1 + 8B1 + 9B2"}, "mean_electronic_permittivity": 5.4}, "ground_state": {"method": "r²SCAN", "program": "dft", "energy_above_hull_meV_per_atom": 36, "magnetic_order": "none"}, "notes_on_the_results": {"notes": ["In the vibration at 139 cm⁻¹, with the largest move of an atom taken as 0.1 Å, the first-order changes of length include −0.01 to +0.02 Å for Ba–N (2.56 to 2.75 Å long, and changing most at 2.64) and −0.08 to +0.04 Å for Ba–F (2.71 to 2.85 Å long, and changing most at 2.85).", "For the three strongest lines, the sites with at least 15% of the kinetic energy are: Ba2 (49%) and F (37%) in the A1 line at 139 cm⁻¹; N2 (52%) and N1 (48%) in the A2 line at 297 cm⁻¹; Ba2 (48%) and Hf (42%) in the A1 line at 135 cm⁻¹. An element's sites are numbered in the structure's order.", "With a least direct gap of only 1.23 eV in r²SCAN, the Raman strengths are rough, and in our test a gap of 1.2 eV gave ZnO the wrong strongest line. They grow fast as a gap narrows, so any error in the gap shows in them, and a laser of 2.33 eV that is near the real gap, or above it, gives other strengths, by resonance."]}, "run_times": {"this_property": ["r²SCAN DFPT Γ-point phonons, permittivity and Born charges with their ground state (12 atoms, 96 k-points, further k-points of its own for the field's response): 49 s on 16 vCPUs (AMD EPYC).", "r²SCAN DFPT Raman tensors and χ⁽²⁾ with their ground state (12 atoms, 48 k-points, 180-point k-mesh for the density and further k-points of its own for the field's response): 3.9 min on 16 vCPUs (Intel Xeon).", "Together these used 75 vCPU-minutes."]}}